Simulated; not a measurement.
{"formula": "MnCo2Ga8", "space_group": "Cmmm", "property": "dilute substitutional solute", "of": {"solute": "Au"}, "method": {"name": "r²SCAN supercell, relaxed in a fixed cell and corrected for its strain", "program": "dft", "known_error": "In pure non-magnetic metals, plain r²SCAN missed 22 measured heats of solution by 0.13 eV on average and up to 0.5, 32 changes of volume by 0.6 Å³ and up to 3.8, with transition metals' the worst, and 18 bindings with a vacancy by 0.07 eV and up to 0.2, and all three heats at saturation were 0.3 to 0.7 eV too high; no compound was checked; no magnet was checked in this functional."}, "notes": ["One atom of Au took the place of one of Ga or Co or Mn in an antiferromagnetic supercell of 88 atoms that repeats every 10.6 Å, and the atoms were relaxed in the fixed cell. Each of six unlike sites was calculated.", "An element's sites are numbered in the order in which the structure lists them.", "The remaining notes are on the crystal's structure and ground state.", "r²SCAN puts the magnetic metals Cr, Fe and Co too low in energy beside many of their compounds, so one that has been made can seem unstable, most of all where that element is among its competing phases.", "r²SCAN can give a metal moments that are too large, or that the real one lacks, and can choose the wrong order."], "caution": "The crystal's structure or ground state is in some doubt; see the notes after the results.", "structure": {"cell": {"a": 8.168, "b": 10.494, "c": 4.155}, "sites": [["Mn", "2a", 0, 0, 0], ["Co", "4i", 0, 0.2449, 0], ["Ga", "4j", 0, 0.132, 0.5], ["Ga", "4j", 0, 0.3815, 0.5], ["Ga", "8p", 0.236, 0.3756, 0]], "relaxed_in": "r²SCAN", "starting_structure": "a calculated one from the Alexandria database"}, "values": {"replaces": "Ga", "site": ["Ga", "4j", 0, 0.3815, 0.5], "heat_of_solution_from_its_element_eV": -0.06, "chemical_potential_of_the_replaced_atom_for_that_heat_from_its_element_eV": -0.08, "heat_of_solution_at_saturation_eV": 0.47, "change_of_volume_Å3_per_solute_atom": 3.1}, "ground_state": {"method": "r²SCAN", "program": "dft", "energy_above_hull_meV_per_atom": 38, "magnetic_order": "antiferromagnetic", "kind_of_order_is_decided_in_this_method": false}, "notes_on_the_results": {"notes": ["Its heat of solution on Ga2 is −0.06 eV, counted from fcc Au (space group Fm-3m), so dissolving it gives off heat. By these energies the host lies above a mixture of other phases, and so can't grow in equilibrium. The conditions that those would set stand in for its growth, with a chemical potential, counted from the element at 0 K, of −0.08 eV for Ga. The heat would be 0.19 eV on Ga3, 0.20 eV on Ga3, 0.34 eV on Ga1, 0.44 eV on Co and 0.91 eV on Mn. At saturation the heat on Ga2 is 0.47 eV, with chemical potentials, counted from the elements at 0 K, of −0.52 eV for Au and −0.08 eV for Ga, in equilibrium with solid MnGa from the Materials Project, solid MnGa₄ from the Materials Project and solid AuGa₂ from the Materials Project. The higher the heat at saturation, the less dissolves. The host lies 38 meV per atom above its competing phases of other formulas, and is taken as level with them for the chemical potentials, which is a convention: setting them by the host and some of those phases could move a heat by many times that much.", "With the Au on Ga2, relaxing moves the nearest atoms: 6 Ga by between 0.10 Å inwards and 0.09 Å outwards; 2 Co by 0.13 Å outwards. The Au ends 0.07 Å off the site, and as nearest neighbours has 6 Ga at 2.51 to 2.74 Å and 2 Co at 2.70 Å. By the cell's stress and the host's bulk modulus, each atom of Au would swell the crystal by 3.1 Å³, or 19% of a mean atom's volume. The Au itself has next to no moment. The cell has a net moment of 0.13 μB.", "On Ga3 the Au would change the volume by +4.6 Å³, and has 6 Ga at 2.53 to 2.92 Å, 2 Co at 2.58 to 2.68 Å and 1 Mn at 2.60 Å. On Ga3 it would change the volume by +4.8 Å³, and has 6 Ga at 2.52 to 2.94 Å, 2 Co at 2.56 to 2.68 Å and 1 Mn at 2.60 Å. On Ga1 it would change the volume by +6.1 Å³, and has 2 Mn at 2.55 Å, 2 Co at 2.60 Å and 6 Ga at 2.63 to 2.92 Å. On Co it would change the volume by +15.5 Å³, and has 8 Ga at 2.46 to 2.73 Å and 1 Mn at 2.74 Å. On Mn it would change the volume by +7.9 Å³, and has 8 Ga at 2.59 Å and 2 Co at 2.65 Å.", "No site between the atoms was calculated. Each cell was relaxed again after the Au had been pushed 0.3 Å off its place, so that no symmetry could hold it. That gained no more than 0.02 eV. A lower form may still have been missed. Zero-point motion and the entropy of vibrations are left out.", "The remaining notes are on the crystal's structure and ground state.", "The magnetic order is undecided, since the lowest states are too close to rank with confidence.", "In its magnetic order, a distortion shifts atoms by up to 0.02 Å, which is averaged out in the structure that is given."]}, "run_times": {"this_property": ["Choice of a supercell: 2 s on 16 vCPUs (Intel Xeon).", "r²SCAN single point, 9 runs (spin-polarised): from 39 s (22 atoms, 480 k-points) to 26 min (88 atoms, 120 k-points) on 16 vCPUs, summing to 79 min.", "r²SCAN relaxation in a fixed cell, 18 runs (88 atoms, 12 k-points, spin-polarised): from 68 s (5 steps) to 7.8 min (6 steps) on 16 vCPUs, summing to 44 min.", "Together these used 33 vCPU-hours.", "Its runs, timed or not, include those on the perfect crystal, but not any shared ones behind its elements' energies and its competing phases."]}}